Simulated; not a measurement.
{"material": "Sn(100) on TiSi₂(001) (C54 structure)", "family": "metal films on silicides and a germanide", "design": {"metal": "Sn(100)", "substrate": "TiSi2(001)"}, "interface": "Sn(100) on TiSi₂(001) (C54 structure)", "metal_structure": "β-tin", "model": "A clean film on a clean face, at 0 K. It is strained to a common cell with at least six of its atoms to a layer, and never to a smaller one or a multiple of that, even where the two lattices match, so it usually meets the face at many different sites. The work of adhesion is the work to part them, or twice the metal's surface energy if that is less. The contact angle follows from it by the Young–Dupré equation.", "method": "r²SCAN+rVV10 with PAW at 450 eV, in the DFT code. The learned potential PET-MAD searched for the face's reconstruction and the film's placing, and DFT relaxed the lowest that it found, with the ceramic's lower half held and the film's outer layers rigid. There is no dipole correction. Each material's crystal and surface energy, and an insulator's band edges, were calculated once beforehand, and aren't among this design's timed runs.", "check_against_measurements": {"summary": "No measurement of wetting was found for these crystals, so the values are unchecked. On insulating oxides and halides, the same method's changes were 0.73 J/m² off, against 0.84 for predicting none.", "properties": {}}, "known_limit": "The work to part is the strained film's, while the metal's surface energy is the unstrained one. The contact angle, the cap on the work of adhesion and any interface energy therefore mix the two, and may be biased where the strain changes the film's area by over 5%, as it does in this cell. The size of that bias wasn't calculated.", "caution": "Some of these results are doubtful; see the notes after them.", "work_of_adhesion_J_per_m2": 1.19, "work_to_part_J_per_m2": 1.77, "work_to_part_before_sides_relax_J_per_m2": 2.08, "work_to_part_by_PET_MAD_J_per_m2": 1.39, "given_back_as_sides_relax_J_per_m2": {"film": 0.25, "ceramic": 0.06}, "contact_angle_degrees": 0, "metal_surface_energy_J_per_m2": 0.59, "ceramic_surface_energy_mean_of_both_faces_J_per_m2": 2.26, "first_layer_above_highest_ceramic_atom_angstrom": 2.35, "first_layer_to_nearest_ceramic_atom": {"Sn–Si": {"least_angstrom": 2.66, "mean_angstrom": 2.89, "film_atoms": 12, "film_atoms_near_the_least": 8, "near_means_within_angstrom": 0.35}, "Sn–Ti": {"least_angstrom": 2.81, "mean_angstrom": 3.01, "film_atoms": 12, "film_atoms_near_the_least": 8, "near_means_within_angstrom": 0.35}}, "in_the_top_angstrom_of_a_cell_of_the_bare_face": "1 Ti and 2 Si", "area_angstrom2": 117.5, "film_principal_strains": [0.069, -0.0104], "angle_as_laid_between_film_shortest_in_plane_bond_and_face_shortest_repeat_degrees": 12.3, "k_mesh": [3, 2, 1], "crystals": ["TiSi₂ is indexed in Fddd, with a = 4.771 Å, b = 8.210 Å, c = 8.514 Å, as DFT relaxed it. It started from the Crystallography Open Database's entry 1532210, which PET-MAD relaxed first."], "structure_relaxed_by_PET_MAD": {"cell_angstrom": [[-4.794, -8.25, 0.0], [9.449, -8.25, 0.0], [0.0, 0.0, 28.68]], "elements": ["Si", "Si", "Si", "Si", "Si", "Si", "Si", "Si", "Si", "Si", "Si", "Si", "Ti", "Ti", "Ti", "Ti", "Ti", "Ti", "Ti", "Ti", "Ti", "Ti", "Ti", "Ti", "Si", "Si", "Si", "Si", "Si", "Si", "Si", "Si", "Si", "Si", "Si", "Si", "Ti", "Ti", "Ti", "Ti", "Ti", "Ti", "Si", "Si", "Si", "Si", "Si", "Si", "Si", "Si", "Si", "Si", "Si", "Si", "Ti", "Ti", "Ti", "Ti", "Ti", "Ti", "Si", "Si", "Si", "Si", "Si", "Si", "Si", "Si", "Si", "Si", "Si", "Si", "Sn", "Sn", "Sn", "Sn", "Sn", "Sn", "Sn", "Sn", "Sn", "Sn", "Sn", "Sn", "Sn", "Sn", "Sn", "Sn", "Sn", "Sn", "Sn", "Sn", "Sn", "Sn", "Sn", "Sn", "Sn", "Sn", "Sn", "Sn", "Sn", "Sn", "Sn", "Sn", "Sn", "Sn", "Sn", "Sn", "Sn", "Sn", "Sn", "Sn", "Sn", "Sn", "Sn", "Sn", "Sn", "Sn", "Sn", "Sn"], "positions_angstrom": [[3.523, -11.767, 5.513], [1.172, -7.642, 5.513], [-1.178, -3.518, 5.513], [5.92, -7.642, 5.513], [3.569, -3.518, 5.513], [-3.575, -7.642, 5.513], [3.481, -8.857, 5.513], [1.13, -4.732, 5.513], [8.229, -8.857, 5.513], [1.084, -12.982, 5.513], [-1.266, -8.857, 5.513], [5.832, -12.982, 5.513], [1.129, -10.312, 5.5], [-1.222, -6.187, 5.5], [5.876, -10.312, 5.5], [3.526, -6.187, 5.5], [1.175, -2.062, 5.5], [3.48, -14.437, 5.5], [3.503, -10.312, 7.63], [1.152, -6.187, 7.63], [-1.198, -2.062, 7.63], [5.9, -6.187, 7.63], [-1.245, -10.312, 7.63], [-3.595, -6.187, 7.63], [1.108, -8.92, 7.63], [-1.243, -4.796, 7.63], [5.856, -8.92, 7.63], [3.505, -4.796, 7.63], [-3.64, -8.92, 7.63], [3.459, -13.045, 7.63], [5.898, -11.704, 7.63], [3.547, -7.579, 7.63], [1.196, -3.454, 7.63], [8.295, -7.579, 7.63], [1.15, -11.704, 7.63], [-1.2, -7.579, 7.63], [4.693, -12.383, 9.76], [2.32, -8.259, 9.761], [-0.008, -4.136, 9.765], [7.068, -8.256, 9.764], [4.741, -4.14, 9.766], [-2.428, -8.254, 9.766], [4.732, -9.654, 9.782], [2.377, -5.523, 9.784], [0.033, -1.394, 9.766], [2.327, -13.761, 9.765], [-0.018, -9.649, 9.771], [-2.373, -5.515, 9.772], [2.28, -10.987, 9.775], [-0.064, -6.875, 9.765], [7.03, -10.99, 9.773], [4.685, -6.888, 9.764], [2.326, -2.748, 9.771], [4.639, -15.118, 9.777], [4.774, -8.264, 11.95], [2.276, -4.136, 11.959], [9.53, -8.258, 11.944], [2.227, -12.384, 11.936], [0.014, -8.261, 11.938], [7.001, -12.38, 11.936], [4.535, -10.998, 11.873], [2.47, -6.876, 11.858], [-0.157, -2.718, 11.852], [7.216, -6.841, 11.848], [-0.203, -10.993, 11.869], [-2.29, -6.848, 11.866], [2.476, -9.649, 11.878], [-0.166, -5.552, 11.852], [7.212, -9.643, 11.878], [4.581, -5.566, 11.847], [-2.277, -9.662, 11.855], [4.527, -13.777, 11.853], [3.733, -4.139, 14.401], [1.234, -6.306, 14.167], [5.932, -10.487, 14.182], [1.071, -10.19, 14.189], [5.781, -14.314, 14.168], [3.352, -16.547, 14.416], [-0.945, -4.18, 14.392], [-1.41, -8.13, 14.408], [3.625, -8.442, 14.629], [-3.585, -10.293, 14.189], [3.345, -12.275, 14.617], [5.9, -6.245, 14.211], [1.252, -2.102, 17.435], [-0.423, -4.842, 17.334], [5.298, -7.408, 17.37], [-1.909, -7.606, 17.357], [3.642, -10.17, 17.321], [2.059, -12.959, 17.355], [3.885, -3.684, 17.342], [2.261, -6.436, 17.316], [7.978, -8.92, 17.356], [0.686, -9.226, 17.408], [6.341, -11.646, 17.474], [4.784, -14.454, 17.435], [3.368, -4.592, 20.246], [1.77, -7.342, 20.246], [7.294, -10.092, 20.246], [0.172, -10.092, 20.246], [5.696, -12.842, 20.246], [4.098, -15.592, 20.246], [0.206, -3.904, 20.246], [-1.391, -6.654, 20.246], [4.132, -9.404, 20.246], [-2.989, -9.404, 20.246], [2.534, -12.154, 20.246], [5.73, -6.654, 20.246], [1.405, -1.842, 23.18], [-0.193, -4.592, 23.18], [5.331, -7.342, 23.18], [-1.791, -7.342, 23.18], [3.733, -10.092, 23.18], [2.135, -12.842, 23.18], [3.767, -3.904, 23.18], [2.169, -6.654, 23.18], [7.693, -9.404, 23.18], [0.571, -9.404, 23.18], [6.095, -12.154, 23.18], [4.497, -14.904, 23.18]]}, "structure_relaxed_by_DFT": {"cell_angstrom": [[-4.794, -8.25, 0.0], [9.449, -8.25, 0.0], [0.0, 0.0, 28.68]], "elements": ["Si", "Si", "Si", "Si", "Si", "Si", "Si", "Si", "Si", "Si", "Si", "Si", "Ti", "Ti", "Ti", "Ti", "Ti", "Ti", "Ti", "Ti", "Ti", "Ti", "Ti", "Ti", "Si", "Si", "Si", "Si", "Si", "Si", "Si", "Si", "Si", "Si", "Si", "Si", "Ti", "Ti", "Ti", "Ti", "Ti", "Ti", "Si", "Si", "Si", "Si", "Si", "Si", "Si", "Si", "Si", "Si", "Si", "Si", "Ti", "Ti", "Ti", "Ti", "Ti", "Ti", "Si", "Si", "Si", "Si", "Si", "Si", "Si", "Si", "Si", "Si", "Si", "Si", "Sn", "Sn", "Sn", "Sn", "Sn", "Sn", "Sn", "Sn", "Sn", "Sn", "Sn", "Sn", "Sn", "Sn", "Sn", "Sn", "Sn", "Sn", "Sn", "Sn", "Sn", "Sn", "Sn", "Sn", "Sn", "Sn", "Sn", "Sn", "Sn", "Sn", "Sn", "Sn", "Sn", "Sn", "Sn", "Sn", "Sn", "Sn", "Sn", "Sn", "Sn", "Sn", "Sn", "Sn", "Sn", "Sn", "Sn", "Sn"], "positions_angstrom": [[3.523, -11.767, 5.513], [1.172, -7.642, 5.513], [-1.178, -3.518, 5.513], [5.92, -7.642, 5.513], [3.569, -3.518, 5.513], [-3.575, -7.642, 5.513], [3.481, -8.857, 5.513], [1.13, -4.732, 5.513], [8.229, -8.857, 5.513], [1.084, -12.982, 5.513], [-1.266, -8.857, 5.513], [5.832, -12.982, 5.513], [1.129, -10.312, 5.5], [-1.222, -6.187, 5.5], [5.876, -10.312, 5.5], [3.526, -6.187, 5.5], [1.175, -2.062, 5.5], [3.48, -14.437, 5.5], [3.503, -10.312, 7.63], [1.152, -6.187, 7.63], [-1.198, -2.062, 7.63], [5.9, -6.187, 7.63], [-1.245, -10.312, 7.63], [-3.595, -6.187, 7.63], [1.108, -8.92, 7.63], [-1.243, -4.796, 7.63], [5.856, -8.92, 7.63], [3.505, -4.796, 7.63], [-3.64, -8.92, 7.63], [3.459, -13.045, 7.63], [5.898, -11.704, 7.63], [3.547, -7.579, 7.63], [1.196, -3.454, 7.63], [8.295, -7.579, 7.63], [1.15, -11.704, 7.63], [-1.2, -7.579, 7.63], [4.69, -12.382, 9.776], [2.318, -8.257, 9.778], [-0.015, -4.132, 9.776], [7.069, -8.256, 9.779], [4.736, -4.135, 9.783], [-2.425, -8.249, 9.782], [4.722, -9.661, 9.805], [2.37, -5.527, 9.802], [0.026, -1.398, 9.783], [2.323, -13.769, 9.775], [-0.029, -9.65, 9.792], [-2.375, -5.521, 9.793], [2.289, -10.976, 9.798], [-0.066, -6.861, 9.788], [7.038, -10.979, 9.799], [4.685, -6.875, 9.781], [2.33, -2.737, 9.795], [4.643, -15.106, 9.793], [4.788, -8.261, 11.961], [2.256, -4.129, 11.98], [9.542, -8.257, 11.952], [2.205, -12.385, 11.943], [0.039, -8.261, 11.953], [6.975, -12.373, 11.963], [4.511, -11.02, 11.909], [2.466, -6.879, 11.893], [-0.156, -2.727, 11.872], [7.219, -6.839, 11.864], [-0.222, -10.996, 11.899], [-2.282, -6.855, 11.904], [2.48, -9.636, 11.912], [-0.154, -5.528, 11.888], [7.231, -9.624, 11.912], [4.571, -5.559, 11.872], [-2.281, -9.65, 11.884], [4.534, -13.767, 11.89], [3.664, -4.161, 14.419], [1.241, -6.305, 14.182], [5.918, -10.479, 14.154], [1.083, -10.218, 14.186], [5.799, -14.332, 14.177], [3.427, -16.548, 14.433], [-0.961, -4.187, 14.395], [-1.323, -8.12, 14.438], [3.681, -8.428, 14.637], [-3.571, -10.282, 14.198], [3.304, -12.337, 14.602], [5.897, -6.255, 14.189], [1.252, -2.101, 17.35], [-0.424, -4.811, 17.29], [5.27, -7.413, 17.307], [-1.903, -7.617, 17.328], [3.649, -10.18, 17.32], [2.062, -13.009, 17.288], [3.972, -3.563, 17.326], [2.293, -6.359, 17.315], [8.031, -8.82, 17.372], [0.745, -9.129, 17.355], [6.358, -11.582, 17.435], [4.845, -14.349, 17.414], [3.361, -4.587, 20.184], [1.763, -7.337, 20.184], [7.287, -10.087, 20.184], [0.165, -10.087, 20.184], [5.689, -12.837, 20.184], [4.091, -15.587, 20.184], [0.2, -3.9, 20.184], [-1.398, -6.65, 20.184], [4.126, -9.4, 20.184], [-2.996, -9.4, 20.184], [2.528, -12.149, 20.184], [5.723, -6.65, 20.184], [1.398, -1.837, 23.117], [-0.2, -4.587, 23.117], [5.324, -7.337, 23.117], [-1.798, -7.337, 23.117], [3.726, -10.087, 23.117], [2.128, -12.837, 23.117], [3.76, -3.9, 23.117], [2.162, -6.65, 23.117], [7.686, -9.399, 23.117], [0.565, -9.399, 23.117], [6.088, -12.149, 23.117], [4.49, -14.899, 23.117]]}, "work_of_adhesion_is_capped": "The calculated work to part is larger than the metal's own work of cohesion, so the work of adhesion is the latter. The work to part is the interface's, and a margin of under about 0.1 J/m² doesn't settle which would break first.", "notes_on_the_results": {"warnings": ["The first layer's atoms have moved sideways against one another by 1.1 Å in rms, so that layer has turned or rearranged under the rest of the film, and the results are for that structure. In PET-MAD this placing takes 1.39 J/m² to part, against a median of 1.30 for all 16.", "Relaxed from where they part, the two sides would give 1.87 J/m². The work to part is less, since a side lies lower when it's relaxed as it was first made."]}, "run_times": ["search of a film's placings with PET-MAD (120 atoms): 169 s on 16 vCPUs (AMD EPYC).", "r²SCAN+rVV10 relaxation of a slab, 5 runs (48 to 120 atoms): 50 to 352 s each on 16 vCPUs (AMD EPYC)."]}